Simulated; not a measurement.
{"formula": "HgCd4O5", "space_group": "C2/m", "property": "surface energy and work function", "of": {"face": "(3 1 -2)", "termination": "HgCd4O5, with HgCd4O5 at 2.37 Å beneath it as cut"}, "method": {"name": "r²SCAN on a slab", "program": "dft", "known_error": "In our r²SCAN tests, work functions were 0.2 eV too low on average and up to 0.7 (37 faces of 16 crystals), and five elements' mean surface energies within 21% of measurement; compounds' are untested."}, "notes": ["The surface stress is rough: in our test on one face of a metal, it went from 0.8 to 1.9 N/m with the mesh and the thickness.", "The cut breaks 14.3 Cd–O (2.33 to 2.37 Å) and 3.6 Hg–O (2.44 Å) bonds per nm², for the two new faces together.", "The slab is bare and stoichiometric. A learned potential (PET-OMat) chose its cut and starting positions, from which r²SCAN relaxed it. A reconstruction may have been missed, and no other thickness was tried.", "The values leave out spin–orbit coupling."], "caution": "Some of these results are doubtful; see the notes after them.", "values": {"surface_energy_J_per_m2": 0.64, "work_function_eV": null, "tensile_surface_stress_averaged_over_directions_N_per_m": 2.3, "outer_atoms_move_out_from_slab_middle_A": {"O": {"least": -0.02, "greatest": 0.15}, "Cd": -0.01, "Hg": {"least": 0.12, "greatest": 0.23}}}, "structure": {"cell": {"a": 11.124, "b": 3.349, "c": 8.218, "beta": 119.73}, "sites": [["Hg", "2a", 0, 0, 0], ["Cd", "4i", 0.2022, 0, 0.7983], ["Cd", "4i", 0.4023, 0, 0.6011], ["O", "2c", 0, 0, 0.5], ["O", "4i", 0.2018, 0, 0.3059], ["O", "4i", 0.3947, 0, 0.1059]], "relaxed_in": "r²SCAN", "starting_structure": "a calculated one from the Alexandria database", "slab": {"atoms": 100, "thickness_A": 11.9, "surface_cell": {"a": 7.49, "b": 14.96, "gamma": 89.9}}}, "ground_state": {"method": "r²SCAN", "program": "dft", "energy_above_hull_meV_per_atom": 47, "magnetic_order": "none"}, "notes_on_the_results": {"notes": ["The crystal has next to no gap, but the slab has one of 0.23 eV, and its Fermi level is taken at the middle of that. So its levels are unreliable, and aren't given as values.", "Relaxing doubles the face's cell.", "The remaining notes are on the crystal's structure and ground state.", "The ground state's bands, in r²SCAN, touch or overlap only slightly, and that functional can close a real gap.", "Spin–orbit coupling takes the ground state's density of states at the Fermi level from 0.05 to 0.03 per eV per atom."]}, "run_times": {"this_property": ["The learned potential PET-OMat, first guess at the structure, which DFT may not use (10 atoms): 13 s on 4 vCPUs (Intel Xeon).", "The learned potential PET-OMat, screening and relaxations of candidate slabs, 3 runs (at most 112 atoms): from 39 s (1 face) to 4.7 min (18 faces) on 16 vCPUs (Intel Xeon), summing to 6.4 min.", "r²SCAN relaxation in a fixed cell, 3 runs (cell with vacuum): from 65 s (50 atoms, 33 k-points, 4 steps) to 99 s (100 atoms, 15 k-points, 5 steps) on 16 vCPUs, summing to 4.2 min.", "r²SCAN single point, 6 runs: from 32 s (10 atoms, 1,638 k-points) to 4.6 min (100 atoms, 32 k-points, cell with vacuum) on 16 vCPUs, summing to 9.7 min.", "r²SCAN single point with band energies (100 atoms, 32 k-points, bands at 17 k-points, cell with vacuum): 4.0 min on 16 vCPUs (Intel Xeon).", "Together these used 6.5 vCPU-hours.", "These runs were for 3 cuts of its faces together."]}}